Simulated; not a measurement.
{"formula": "Ga5As3S3", "space_group": "Pmm2", "property": "dielectric response", "method": {"name": "r²SCAN perturbation theory, at 0 K", "program": "dft", "known_error": "In our tests against measurements, in r²SCAN, electronic permittivities of main-group and closed-shell compounds were typically 4% too high (65 crystals), and static ones under 20 were 4% off (85, mostly measured at room temperature)."}, "notes": ["In our tests on crystals that have gaps under 1.5 eV and no Pb or Bi, the electronic permittivity was up to 40% off.", "The indices and the reflectance, at normal incidence, hold well below the gap and above the vibrations, and the polarisability is by Clausius and Mossotti's relation. A single permittivity is a mean over directions, and the single index and the reflectance follow from the mean electronic permittivity. The principal indices are listed lowest first, and the birefringence is their spread.", "Tensors have x along a and y in the plane of a and b, and a Born tensor is that of the atom at its site's listed position, with a row for each direction of the field. An element's sites are numbered in the structure's order.", "The listed frequencies are harmonic, at Γ and transverse, with each degenerate set given once. Stability away from Γ wasn't calculated.", "The static permittivity is for a cell that keeps its shape, so it leaves out any part from a piezoelectric strain.", "The remaining notes are on the crystal's structure and ground state.", "The gap in r²SCAN is typically 20 to 30% too narrow, by our tests."], "caution": "Some of these results are doubtful; see the notes after them.", "structure": {"cell": {"a": 3.884, "b": 11.606, "c": 5.577}, "sites": [["Ga", "1a", 0, 0, 0], ["Ga", "2g", 0, 0.3454, 0.0274], ["Ga", "2h", 0.5, 0.1748, 0.5042], ["As", "1c", 0.5, 0, 0.2597], ["As", "2g", 0, 0.1767, 0.7627], ["S", "1b", 0, 0.5, 0.7964], ["S", "2h", 0.5, 0.3401, 0.2738]], "relaxed_in": "r²SCAN", "starting_structure": "a calculated one, made by putting other elements into a structure from the Materials Project or the Crystallography Open Database and relaxing it with the learned potential PET-OMat"}, "values": {"static_permittivity": 11.1, "electronic_permittivity": 7.9, "ionic_permittivity": 3.2, "refractive_index": 2.81, "principal_refractive_indices": [2.753, 2.812, 2.868], "birefringence": 0.115, "reflectance_below_the_gap": 0.226, "electronic_polarisability_Å3_per_formula_unit": 41.8, "static_permittivity_tensor": [[12.7, 0, 0], [0, 10.2, 0], [0, 0, 10.4]], "electronic_permittivity_tensor": [[8.22, 0, 0], [0, 7.58, 0], [0, 0, 7.91]], "born_charges_e": [{"site": "Ga1", "mean": 1.86, "tensor": [[2.04, 0, 0], [0, 1.52, 0], [0, 0, 2.01]]}, {"site": "Ga2", "mean": 2.83, "tensor": [[2.92, 0, 0], [0, 3.42, -0.74], [0, 0.89, 2.14]]}, {"site": "Ga3", "mean": 2.16, "tensor": [[2.18, 0, 0], [0, 1.83, -0.01], [0, 0.01, 2.47]]}, {"site": "As1", "mean": -1.74, "tensor": [[-1.98, 0, 0], [0, -1.36, 0], [0, 0, -1.88]]}, {"site": "As2", "mean": -1.75, "tensor": [[-1.79, 0, 0], [0, -1.61, -0.02], [0, -0.28, -1.87]]}, {"site": "S1", "mean": -2.07, "tensor": [[-1.01, 0, 0], [0, -3.85, 0], [0, 0, -1.34]]}, {"site": "S2", "mean": -2.26, "tensor": [[-2.84, 0, 0], [0, -1.8, 0.78], [0, 0.44, -2.14]]}], "infrared_active_frequencies_cm-1": [67, 70, 83, 87, 91, 96, 120, 130, 148, 161, 198, 226, 234, 243, 252, 261, 264, 267, 271, 276, 278, 280, 334, 351, 366, 411], "permittivity_that_each_adds": [0.03, 0.01, 0.01, 0.52, 0.05, 0.04, 0.0, 0.04, 0.13, 0.0, 0.01, 0.0, 0.0, 0.01, 0.0, 0.44, 0.15, 0.48, 0.11, 0.37, 0.28, 0.01, 0.14, 0.1, 0.05, 0.21], "other_optical_frequencies_cm-1": [52, 88, 261, 271], "highest_polar_longitudinal_frequency_cm-1": 432}, "ground_state": {"method": "r²SCAN", "program": "dft", "energy_above_hull_meV_per_atom": 20, "magnetic_order": "none"}, "notes_on_the_results": {"notes": ["The k-mesh may be coarse for the vibrations. It wasn't refined further, since a small error in their forces would change the static permittivity by under 4%.", "The least direct gap is only 1.31 eV in r²SCAN, whose gaps are usually too narrow, so the electronic permittivity and the figures that grow with it may be too large. In our tests r²SCAN's ε∞ was 7% above measurement in GaAs, but 29% in Cu₂O, whose band edge has d states.", "Of the 3.20 that the ions add to the mean permittivity, 0.52 comes from the vibration at 87 cm⁻¹ (kinetic energy 69% S and 30% Ga), 0.48 from that at 267 cm⁻¹ (50% Ga and 46% As) and 0.44 from that at 261 cm⁻¹ (63% S, 26% Ga and 11% As). The polar vibrations' mean frequency, weighted by what each adds and taken over inverse squares, is 164 cm⁻¹. That leaves out those under 87 cm⁻¹, which together add only 0.05.", "The lowest optical vibration's kinetic energy is 60% Ga, 27% As and 13% S, and the highest one's 76% S and 24% Ga."]}, "run_times": {"this_property": ["r²SCAN DFPT Γ-point phonons, permittivity and Born charges with their ground state (11 atoms, 100 k-points, further k-points of its own for the field's response): 2.2 min on 16 vCPUs (Intel Xeon)."]}}